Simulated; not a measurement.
{"formula": "GeSe2", "space_group": "I-42d", "property": "point defect", "of": {"defect": "F on Se's site"}, "method": {"name": "HSE06 supercell at one k-point, with the atoms relaxed from where r²SCAN+rVV10 left them after a search in PBEsol, and corrected for its size, with r²SCAN+rVV10's changes of energy in a larger supercell of 96 atoms", "program": "VASP 6.6.1, with our DFT code for the band gap and the permittivities, and pydefect 0.10.1 for the correction", "known_error": "Twenty donors' levels were 0.13 eV from measured ones on average, but the eight deeper than 0.1 eV were 0.3 off and the worst 1.2; it binds localised holes less deeply than our study in r²SCAN, by up to 2 eV in the widest gaps; those tests had no larger supercell and no relaxation in the hybrid."}, "notes": ["Charges from +1 to −1 were calculated, in a supercell of 48 atoms whose images lie 11.6 Å apart. There, at one mean-value k-point, away from Γ, VASP relaxed eight defect structures with PBEsol, and then, with r²SCAN+rVV10, the best at each charge that the defect held. A relaxation stops, often at its first step in the second functional, once it is predicted to gain under 4 meV more in the first or 8 meV in the second, and that gain is counted. One that runs out of steps may have up to 50 meV left. The size correction (after Kumagai and Oba) uses a static permittivity of 9.4 to 10.5 by axis.", "Only the nearest neighbours are listed, so longer bonds may be left out.", "The remaining notes are on the crystal's structure and ground state.", "The gap in r²SCAN+rVV10 is typically 20 to 30% too narrow, by our tests."], "caution": "Some of these results are doubtful; see the notes after them.", "structure": {"cell": {"a": 5.796, "c": 9.631}, "sites": [["Ge", "4a", 0, 0, 0], ["Se", "8d", 0.2475, 0.25, 0.125]], "relaxed_in": "r²SCAN+rVV10", "starting_structure": "a calculated one from the Materials Project"}, "values": {"host_band_gap_eV": 2.46, "stable_charges": [1, 0, -1], "transition_levels": [{"charges": "+1/0", "above_valence_band_eV": 1.09, "below_conduction_band_eV": 1.37}, {"charges": "0/-1", "above_valence_band_eV": 1.28, "below_conduction_band_eV": 1.18}], "capture_of_a_carrier": {"charge_before": 0, "captures": "electron", "zero_phonon_line_eV": 1.18, "relaxation_energy_eV": 0.7, "mean_phonon_energy_meV": 25, "huang_rhys_factor": 28.5, "classical_barrier_to_nonradiative_capture_eV": 0.08, "emission_peak_if_radiative_eV": 0.48, "emission_width_at_300_K_eV": 0.46}}, "ground_state": {"method": "r²SCAN+rVV10", "program": "our DFT code", "energy_above_hull_meV_per_atom": 0, "magnetic_order": "none"}, "notes_on_the_results": {"notes": ["VASP then relaxed the perfect cell and four of the defect's structures in HSE06, on the same lattice but without dispersion forces. The perfect cell's atoms moved by up to 0.02 Å, which gained 0.06 eV, and the defect's structures were given the same moves beforehand. The valence-band top is the perfect cell's highest level, moved by r²SCAN's step from its k-point to the true top. The gap of 2.46 eV is HSE06's by our DFT code on r²SCAN's structure, plus the 0.09 eV by which relaxing widened it at the cell's k-point.", "With r²SCAN+rVV10, VASP also relaxed the states that are stable or nearly so in a larger supercell, of 96 atoms whose images lie 15.1 Å apart, and corrected them likewise. That changed their energies by −0.01 eV at +1, −0.04 eV at 0 and −0.01 eV at −1. HSE06 wasn't run in that cell, and its energies at those charges are given the same changes.", "As the Fermi level rises through the gap, the defect's charge goes from +1 to 0, then −1. (+1/0) lies 1.09 eV above the valence-band top and 1.37 eV below the conduction-band bottom. (0/−1) lies 1.28 eV above the valence-band top and 1.18 eV below the conduction-band bottom.", "Counting from the valence-band top, the study from r²SCAN+rVV10's energies, in HSE06's gap of 2.37 eV on r²SCAN's structure, has (+1/0) unsettled at 0.87 eV; (0/−1) at 1.21 eV. That study's energy at a charge of 0 isn't plain r²SCAN's, whose self-interaction tends to spread a carrier. The trapped hole's energy is taken from its orbital, as calculated in the same structure without that carrier.", "At a charge of +1, it has 2 Ge at 2.00 Å, where Se had 2 Ge at 2.36 Å, and lies 1.0 Å off the site. At a charge of 0, with one unpaired electron and 61% of the atoms' spin on one Ge and one Se, it has 1 Ge at 1.78 Å, where Se had 2 Ge at 2.36 Å, and lies 0.9 Å off the site. At a charge of −1, it has 1 Ge at 1.77 Å, where Se had 2 Ge at 2.36 Å, and lies 1.1 Å off the site.", "The defect's own relaxation in HSE06 gained 0.01 eV at +1, 0.02 eV at 0 and 0.01 eV at −1. With self-interaction taken out, the study in r²SCAN traps a hole 1.21 eV from the valence-band top, at a charge of 0. Methods can differ by half an eV or more on such a carrier, even on one structure.", "At a charge of 0 the defect can capture an electron from the conduction-band bottom, which frees 1.18 eV. The atoms then move, by 6.3 amu^½ Å in mass-weighted distance, and give 0.70 eV to phonons, so the emission peaks at 0.48 eV. Of that relaxation, 0.07 eV is the correction for the cell's size, mostly for the ions' polarisation beyond it. The motion and its forces are only those within the cell. By the forces that set off that motion, the phonons' mean energy is 25 meV, and so the Huang–Rhys factor is 29. That makes the band 0.31 eV wide at half its height in the cold, and 0.46 eV at 300 K. The two states' parabolas cross 0.08 eV up, which is the classical barrier to capture without light. Any error in HSE06's gap passes into these energies. Stiff modes rule the phonons' mean energy, so the Huang–Rhys factor is a lower bound. In our one test, HSE06 put the emission of C in GaN 0.6 eV too low.", "The charge 0 is stable by only 0.09 eV, which is within this method's error, so it may not be stable at all. HSE06 often makes so wide a gap too narrow, by a few tenths of an eV or, in the widest, by over 2 eV, so levels may lie further from one edge or both than is given, and one just inside the true gap may be missed."]}, "run_times": {"this_property": ["Our DFT code, r²SCAN single point, 2 runs (6 atoms): 5 s (75 k-points) and 11 s (245 k-points) on 4 vCPUs (Intel Xeon 6975P-C).", "Our DFT code, r²SCAN single point with band energies, 3 runs (6 atoms): from 4 s (5×5×5 k-mesh, bands at 4 k-points) to 8 s (75 k-points, bands at 29 k-points) on 4 vCPUs, summing to 18 s.", "Our DFT code, HSE06 single point with band energies (6 atoms, 75 k-points, bands at 8 k-points): 40 s on 16 vCPUs (AMD EPYC).", "Our DFT code, r²SCAN DFPT Γ-point phonons, permittivity and Born charges with their ground state (6 atoms, 5×5×5 k-mesh, 5×5×5 k-mesh for the density and further k-points of its own for the field's response): 64 s on 4 vCPUs (Intel Xeon 6975P-C).", "pydefect, finite-size charge corrections, 17 runs: 2 to 3 s each on 4 vCPUs (AMD EPYC), summing to 35 s.", "Its runs, timed or not, include those on the perfect crystal, and the semilocal search for the defect's structures."]}}